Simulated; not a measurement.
{"subject": "Diffusion of one Sb adatom at a B step (with a triangular microfacet) of Re(0001)", "series": ["Adatoms at a B step (with a triangular microfacet) of Re(0001), in which the adatom changes", "Sb adatoms at a B step (with a triangular microfacet) of metals' close-packed faces, in which the substrate's metal changes"], "substrate": "The cell has Re₁₀₈ and one adatom, in 8.25 × 19.58 Å at 90°, and is 25.1 Å high. It was cut from the hcp crystal (a = 2.752 Å in r²SCAN+rVV10, and r²SCAN+rVV10's c/a of 1.618), with close-packed rows along x, and its lowest 54 atoms are held. The slab is the vicinal (1 0 -1 8) face, whose straight steps have no kinks and lie only four or five rows apart. The clean slab was relaxed in each semilocal method, also from one random shake, which found nothing lower by over 0.02 eV. No other reconstruction was tried, whatever the real face does.", "method": {"r²SCAN+rVV10": "Plane-wave PAW in the DFT code, with a cutoff of 450 eV (the middle of a smooth one), 4 × 2 k-points shifted off Γ, Gaussian smearing of 0.15 eV extrapolated to zero, and a dipole correction. Sites and saddles were run without spin, unless a test of each found a lower magnetic state. Each site and saddle is converged to 0.03 eV/Å on DFT's own forces, and each saddle's DFT curvature along its path is negative or nearly zero, unless a doubt says otherwise. Forces had an SCF tolerance of 1e-6 eV an atom, which is looser than the default. Each energy had the default, and the program's search for lower electronic states.", "PBEsol": "Converged in the same way at its own lattice constant (-0.0%), with a cutoff of 420 eV. Its points began at r²SCAN+rVV10's, and it had no search of its own for other sites or paths.", "RPBE": "Converged in the same way at its own lattice constant (+1.2%), with a cutoff of 420 eV. Its points began at r²SCAN+rVV10's, and it had no search of its own for other sites or paths.", "search": "The learned potential PET-MAD-S v1.6.0, corrected to this case's 42 r²SCAN+rVV10 points, proposed the structures. From 17 unlike places it found 8 sites and traced 7 paths between sites, and 3 exchanges with one surface atom, of which DFT followed the lowest if it came within about 0.6 eV of the hops. Every energy here is DFT's, but which sites a saddle joins, and the stability of each point in other directions, rest on that corrected potential. An exchange that DFT didn't follow can still end far below the adatom's lowest site.", "left_out": "The energies have no zero-point or thermal part, and no spin–orbit coupling. The cell is neutral, and the surface has no defects but those named."}, "known_errors": ["Against 5 measured barriers along steps, r²SCAN+rVV10's median error is 35% (0.27 eV), and against 10 measured Ehrlich–Schwoebel barriers it is 0.15 eV (120% of their mean size), with 0.68 eV the worst. PBEsol's are 39% and 136%, and RPBE's 30% and 98%. Always guessing the median measured value would err by 18% and 0.05 eV (44%), so both miss our marks. It was noticed afterwards that one measured descent probably counts from a trap at the step's brink. Counted so, r²SCAN+rVV10's median error falls to 0.10 eV (85%), which still misses. Real steps have kinks, at which descent can be easier. On flat faces, mostly of metals, r²SCAN+rVV10's barriers have a median error of 26% against 87 measurements, which misses our mark of 20%.", "Against 26 measured adsorption energies of metal atoms, nearly all on metals, r²SCAN+rVV10's median error is 26% (0.53 eV; always guessing the measured median gives 15%), and it binds too strongly in 21. That misses our mark of 10%.", "A harder search from other starts, begun on another potential, was made for 7 random cases of this sort (1 slower one had not ended, and may do worse). It changed none of 27 barriers by over 0.03 eV, and 1 more had a value in only one of the searches. Rearranged structures are only met by chance, and it met one over 0.1 eV below the usual search's lowest in none of those cases.", "In 4 random cases at steps, one more layer with a finer k-mesh and more vacuum changed barriers by a mean of 0.02 eV (4% of their mean size) and at most 0.05 eV, and adsorption energies by a mean of 0.01 eV (1% or less of their mean size) and at most 0.01 eV. It changed one case's Ehrlich–Schwoebel barriers by more, from +0.09 to -0.06 eV by a hop, and from -0.07 to -0.16 by exchange. Wider terraces weren't tried. "], "meanings": "An adsorption energy is from the clean slab and the free atom, and is negative where the atom binds. The terrace's hop runs along the step, between the first and second rows behind the edge's own. A barrier for descending counts from the lowest site at the brink, or from the terrace's if the brink has none. An Ehrlich–Schwoebel barrier is the descent's saddle less that of the terrace's hop. In an exchange the adatom takes the place of an atom of the edge, and pushes it out to the step's foot. Exchange on the terrace and along the foot isn't covered, though on some (100) faces it is the terrace's easier move.", "energies_eV": {"barrier for hopping on the terrace": {"r²SCAN+rVV10": 0.204, "PBEsol": 0.177, "RPBE": 0.183}, "barrier for hopping along the step's foot": {"r²SCAN+rVV10": 0.51, "PBEsol": 0.491, "RPBE": 0.441}, "barrier for descending by a hop": {"r²SCAN+rVV10": 0.362, "PBEsol": 0.402, "RPBE": 0.338}, "Ehrlich–Schwoebel barrier, by a hop": {"r²SCAN+rVV10": 0.323, "PBEsol": 0.388, "RPBE": 0.268}, "adsorption energy at the step's foot": {"r²SCAN+rVV10": -5.052, "PBEsol": -5.28, "RPBE": -4.178}}, "agreement_between_methods": ["The barrier for hopping along the step's foot spans 0.069 eV among these 3 methods, or 14% of their mean size.", "The adsorption energy at the step's foot spans 1.102 eV among these 3 methods, or 23% of their mean size.", "They agree on the sign of each energy that more than one of them gives."], "rates_per_second": {"about": "At 25, 100, 250 and 400 °C, for crossing one copy of that saddle from the site that its barrier counts from, by transition-state theory with no tunnelling or recrossing. Every method takes r²SCAN+rVV10's prefactors, which treat the adatom alone, on a held slab, as a quantum harmonic oscillator. The prefactors haven't been checked against measurements, and an error of 0.1 eV in a barrier changes a rate 49-fold at 25 °C and 5.6-fold at 400 °C.", "hopping on the terrace": {"prefactor": "1.6e12, 1.6e12, 1.6e12, 1.6e12 (from vibrations of 1.8, 2.4 and 5.3 THz at the site, and 2.8 and 5.3 THz across the saddle)", "r²SCAN+rVV10": "5.7e8, 2.8e9, 1.7e10, 4.7e10", "PBEsol": "1.6e9, 6.5e9, 3.1e10, 7.5e10", "RPBE": "1.3e9, 5.4e9, 2.7e10, 6.8e10", "fastest_over_slowest": "2.9, 2.3, 1.8, 1.6"}, "hopping along the step's foot": {"prefactor": "1.8e12, 1.8e12, 1.8e12, 1.8e12 (from vibrations of 2.8, 3.1 and 4.3 THz at the site, and 4.3 and 4.7 THz across the saddle)", "r²SCAN+rVV10": "4.3e3, 2.3e5, 2.2e7, 2.7e8", "PBEsol": "9.0e3, 4.2e5, 3.4e7, 3.8e8", "RPBE": "6.3e4, 2.0e6, 1.0e8, 9.0e8", "fastest_over_slowest": "15, 8.5, 4.6, 3.3"}, "descending by a hop": {"prefactor": "1.6e12, 1.6e12, 1.6e12, 1.6e12 (from vibrations of 1.8, 2.7 and 5.3 THz at the site, and 3.2 and 5.3 THz across the saddle)", "r²SCAN+rVV10": "1.2e6, 2.0e7, 5.1e8, 3.0e9", "PBEsol": "2.5e5, 5.8e6, 2.1e8, 1.5e9", "RPBE": "3.0e6, 4.3e7, 8.7e8, 4.6e9", "fastest_over_slowest": "12, 7.3, 4.1, 3"}}, "sites_and_saddles_in_r²SCAN+rVV10": {"terrace site": {"nearest_neighbours_A": "2 Re at 2.70, 1 Re at 2.78", "distance_beyond_the_edge's_row_A": -2.98, "height_over_the_edge's_row_A": 2.34, "most_displaced_atom_of_the_slab": "Re, by 0.13 Å", "adatom's_Bader_charge_e": -0.01, "adatom's_Hirshfeld_moment_muB": 0.0, "change_in_the_work_function_eV": -0.02, "atoms_around_the_adatom_A": "Sb 0.00 0.00 0.00; Re 1.43 1.19 -1.95; Re -1.43 1.19 -1.95; Re 0.00 -1.15 -2.53; Re 0.00 3.44 -1.64; Re 2.75 -1.10 -2.64; Re -2.75 -1.10 -2.64"}, "saddle on the terrace": {"energy_over_the_terrace_site_eV": 0.204, "nearest_neighbours_A": "1 Re at 2.65, 1 Re at 2.67, 1 Re at 2.97", "distance_beyond_the_edge's_row_A": -3.67, "height_over_the_edge's_row_A": 2.28, "most_displaced_atom_of_the_slab": "Re, by 0.13 Å", "adatom's_Bader_charge_e": -0.03, "adatom's_Hirshfeld_moment_muB": 0.0, "change_in_the_work_function_eV": -0.05, "adatom's_rough_share_of_the_motion_along_the_path": 0.94, "atoms_around_the_adatom_A": "Sb 0.00 0.00 0.00; Re 0.39 1.93 -1.77; Re -1.10 -0.52 -2.37; Re 1.75 -0.48 -2.35; Re -2.38 1.81 -1.81; Re 0.34 -2.77 -2.93; Re 3.11 1.83 -1.86"}, "site at the brink": {"energy_over_the_terrace_site_eV": 0.164, "nearest_neighbours_A": "2 Re at 2.67, 1 Re at 2.83", "distance_beyond_the_edge's_row_A": -0.43, "height_over_the_edge's_row_A": 2.27, "most_displaced_atom_of_the_slab": "Re, by 0.11 Å", "adatom's_Bader_charge_e": -0.08, "adatom's_Hirshfeld_moment_muB": 0.0, "change_in_the_work_function_eV": 0.08, "atoms_around_the_adatom_A": "Sb 0.00 0.00 0.00; Re -1.46 0.92 -2.05; Re 1.46 0.92 -2.05; Re 0.00 -1.35 -2.49; Re 2.75 -1.30 -2.61; Re -2.75 -1.29 -2.61"}, "saddle of the descent by a hop": {"energy_over_the_terrace_site_eV": 0.526, "nearest_neighbours_A": "2 Re at 2.62", "distance_beyond_the_edge's_row_A": 1.08, "height_over_the_edge's_row_A": 1.93, "most_displaced_atom_of_the_slab": "Re, by 0.14 Å", "adatom's_Bader_charge_e": -0.08, "adatom's_Hirshfeld_moment_muB": 0.0, "change_in_the_work_function_eV": 0.06, "adatom's_rough_share_of_the_motion_along_the_path": 0.98, "atoms_around_the_adatom_A": "Sb 0.00 0.00 0.00; Re -1.50 -0.62 -2.05; Re 1.50 -0.62 -2.06; Re 0.00 -2.81 -2.59; Re 0.00 0.76 -3.80; Re 4.13 -0.59 -2.11"}, "site at the step's foot": {"nearest_neighbours_A": "2 Re at 2.83, 1 Re at 2.84, 2 Re at 2.86", "distance_beyond_the_edge's_row_A": 2.51, "height_over_the_edge's_row_A": 0.23, "most_displaced_atom_of_the_slab": "Re, by 0.15 Å", "adatom's_Bader_charge_e": -0.14, "adatom's_Hirshfeld_moment_muB": 0.0, "change_in_the_work_function_eV": 0.01, "atoms_around_the_adatom_A": "Sb 0.00 0.00 0.00; Re -1.42 -2.32 -0.78; Re 1.42 -2.32 -0.78; Re 0.00 -1.02 -2.65; Re -1.42 1.35 -2.09; Re 1.42 1.35 -2.09; Re -2.76 -1.01 -2.54; Re 2.76 -1.01 -2.54; Re 0.00 3.67 -1.64"}, "saddle along the step's foot": {"energy_over_the_terrace_site_eV": -0.11, "nearest_neighbours_A": "1 Re at 2.62, 1 Re at 2.65, 2 Re at 2.98", "distance_beyond_the_edge's_row_A": 2.41, "height_over_the_edge's_row_A": 0.27, "most_displaced_atom_of_the_slab": "Re, by 0.25 Å", "adatom's_Bader_charge_e": 0.03, "adatom's_Hirshfeld_moment_muB": 0.0, "change_in_the_work_function_eV": 0.0, "adatom's_rough_share_of_the_motion_along_the_path": 0.87, "atoms_around_the_adatom_A": "Sb 0.00 0.00 0.00; Re 0.00 -2.52 -0.72; Re 0.00 1.54 -2.15; Re -1.36 -0.88 -2.49; Re 1.37 -0.88 -2.49; Re -2.75 -2.32 -0.80; Re 2.76 -2.32 -0.80; Re -2.77 1.46 -2.18; Re 2.77 1.46 -2.18"}}, "clean_surface": {"work_function_eV": {"r²SCAN+rVV10": 4.77, "PBEsol": 4.76, "RPBE": 4.51}}, "free_atom": {"moment_muB": {"r²SCAN+rVV10": 3.0, "PBEsol": 3.0, "RPBE": 3.0}}, "run_times": ["r²SCAN+rVV10 relaxation of a bulk metal in the DFT code (2 atoms): 15 s on 8 vCPUs (AMD EPYC).", "r²SCAN+rVV10 relaxation of a clean slab (108 atoms): 2,513 s on 16 vCPUs (AMD EPYC 9755).", "search for sites and paths on the learned potential PET-MAD-S v1.6.0 (109 atoms): 359 s on 8 vCPUs (AMD EPYC).", "r²SCAN+rVV10 single points that steer the search in the DFT code, 5 runs (109 atoms): 14 to 24 s each on one H100.", "search for sites and paths on the learned potential PET-MAD-S v1.6.0, corrected to the DFT points so far, 4 runs (109 atoms): 316 to 686 s each on 8 vCPUs (AMD EPYC, Intel Xeon).", "r²SCAN+rVV10 points that settle a minimum, and its search for lower states, in the DFT code, 4 runs (109 atoms): 68 to 118 s each on one H100.", "r²SCAN+rVV10 points that settle a saddle, and its search for lower states, in the DFT code, 3 runs (109 atoms): 67 to 77 s each on one H100.", "r²SCAN+rVV10 single point of a clean slab, with the search for lower states, in the DFT code (108 atoms): 2,092 s on 16 vCPUs (AMD EPYC 9755).", "r²SCAN+rVV10 states of a free atom in the DFT code (1 atoms): 40 s on 8 vCPUs (AMD EPYC).", "r²SCAN+rVV10 single points for the adatom's vibrations in the DFT code, 6 runs (109 atoms): 28 to 43 s each on one H100.", "PBEsol relaxation of a bulk metal in the DFT code (2 atoms): 9 s on 8 vCPUs (AMD EPYC).", "PBEsol relaxation of a clean slab, 2 runs (108 atoms): 116 to 790 s each on 16 vCPUs (AMD EPYC, AMD EPYC 9755).", "PBEsol single point of a clean slab, with the search for lower states, in the DFT code (108 atoms): 512 s on 16 vCPUs (AMD EPYC).", "PBEsol states of a free atom in the DFT code (1 atoms): 12 s on 8 vCPUs (AMD EPYC).", "PBEsol points that settle a minimum, and its search for lower states, in the DFT code, 3 runs (109 atoms): 34 to 46 s each on one H100.", "PBEsol points that settle a saddle, and its search for lower states, in the DFT code, 3 runs (109 atoms): 37 to 81 s each on one H100.", "RPBE relaxation of a bulk metal in the DFT code (2 atoms): 8 s on 8 vCPUs (AMD EPYC).", "RPBE relaxation of a clean slab, 2 runs (108 atoms): 121 to 845 s each on 16 vCPUs (AMD EPYC, AMD EPYC 9755).", "RPBE single point of a clean slab, with the search for lower states, in the DFT code (108 atoms): 647 s on 16 vCPUs (AMD EPYC).", "RPBE states of a free atom in the DFT code (1 atoms): 14 s on 8 vCPUs (AMD EPYC).", "RPBE points that settle a minimum, and its search for lower states, in the DFT code, 3 runs (109 atoms): 34 to 39 s each on one H100.", "RPBE points that settle a saddle, and its search for lower states, in the DFT code, 3 runs (109 atoms): 53 to 108 s each on one H100."]}